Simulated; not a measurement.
{"material": "amorphous Al₀.₅In₀.₅O₁.₀₉N₀.₂₇ on GaN", "family": "amorphous insulators on GaN and silicon carbide", "design": {"channel": "GaN", "host": "In", "guest": "Al", "share": 0.5, "nitrogen": 0.2}, "what": "one periodic stack of amorphous Al₀.₅In₀.₅O₁.₀₉N₀.₂₇ and GaN(0001), with two interfaces", "formula": "Al27Ga120In27H18N136O66", "method": "Quenched from the melt with the learned potential PET-MAD, and partly relaxed in r²SCAN with the channel's inner planes held. The barriers use this stack's line-up, HSE06 edges for the channel, and dielectric-dependent PBE0 edges for the vibrating glass. The channel is two mirrored halves, whose backs are capped with hydrogen and face each other across a gap.", "check_against_measurements": {"summary": "Barriers for holes were compared with 18 photoemission values from three groups, mostly of simple oxides on GaN. A change of insulator within one group's values was 0.63 eV off, against 1.03 eV for predicting no change, but among the metal oxides alone it was hardly better than predicting no change. Barriers for electrons failed the same check (1.6 eV off, no better than no change), and oxynitrides, the interface's own dipole and the other properties are unchecked.", "properties": {"barrier for holes": {"bar": "missed, with an error in a change of 0.63 eV, where 0.5 was allowed and predicting no change gives 1.03", "least_change_taken_as_resolved": "0.65 eV"}}, "failed": {"barrier for electrons": "an error in a change of 1.63 eV, against a bar of 0.50 and 1.60 for predicting no change"}}, "known_limit": "Against 12 measured cases on GaN and SiC, ten of this method's conduction edges were within about 0.8 eV, as often high as low. MgO's was about 3 eV too low, and that of an oxide of Al and Ti 1.5 eV too high. So a change in the barrier for electrons between insulators was no better than predicting none.", "caveats": ["By our own rule, a cell is partly crystallised if its cations' strongest Bragg peak is over half a perfect crystal's. Glassy ones have 0.15 to 0.4 of it, and some lie between.", "The hybrid's gaps of these glasses can miss those of real films by about 2 eV either way. Silica's is 9.9 eV against a measured 8.9 (Afanas'ev and Stesmans, 2000), and MgO's barriers on GaN are 2.3 eV for holes and 0.1 for electrons, against a measured 1.2 and 2.8 (Supardan and colleagues, 2019)."], "against_photoemission": "This very pair wasn't compared. In the check's Al₂O₃ on GaN, the insulator's conduction edge over the channel's valence edge is 0.13 eV above the median of 3 series of measurements (whose values span 0.8 eV), and the barrier for holes is within 0.1 eV of the median of 2 series of measurements (whose values span 0.8 eV). In the check's Al₀.₆₄Ti₀.₃₆O₁.₆₈ on GaN, the insulator's conduction edge over the channel's valence edge is 1.55 eV above one group's measured value, and the barrier for holes is 0.66 eV above one group's measured value. Nitrogen moves the valence edge, and this design may miss by another amount.", "quench_ps": 13.8, "partly_crystallised": false, "strongest_bragg_peak_of_the_cations": 0.175, "barriers_ev": {"electrons": -0.951, "holes": 0.863}, "r2scan_gap_at_one_k_point_ev": 0.893, "largest_force_left_ev_angstrom": 0.044, "structure_from_learned_potential": {"lattice_angstrom": [[9.567, 5.524, 0.0], [-9.567, 5.524, 0.0], [0.0, 0.0, 47.16]], "sites_fractional": [["Ga", 0.0006, 0.4992, 0.5918], ["Ga", 0.1698, 0.8336, 0.5916], ["Ga", 0.0013, 0.9965, 0.5937], ["Ga", 0.1694, 0.3277, 0.5971], ["Ga", 0.3321, 0.6614, 0.5974], ["Ga", 0.3307, 0.1691, 0.598], ["Ga", 0.5107, 0.5038, 0.5988], ["Ga", 0.6721, 0.8348, 0.5954], ["Ga", 0.5018, 0.9982, 0.5952], ["Ga", 0.666, 0.3338, 0.593], ["Ga", 0.8399, 0.6683, 0.596], ["Ga", 0.8362, 0.1699, 0.5956], ["N", 0.1714, 0.6655, 0.5805], ["N", 0.3376, 0.0042, 0.5819], ["N", 0.1662, 0.1643, 0.581], ["N", 0.337, 0.4974, 0.5837], ["N", 0.5007, 0.8291, 0.5825], ["N", 0.497, 0.3318, 0.5817], ["N", 0.6729, 0.6699, 0.582], ["N", 0.835, 0.0029, 0.5819], ["N", 0.6683, 0.1653, 0.5816], ["N", 0.8341, 0.4988, 0.5799], ["N", 0.0026, 0.8326, 0.58], ["N", 0.0043, 0.3322, 0.5815], ["Ga", 0.1683, 0.6665, 0.5394], ["Ga", 0.3347, 0.0023, 0.5403], ["Ga", 0.1674, 0.1669, 0.5402], ["Ga", 0.3342, 0.4995, 0.5416], ["Ga", 0.4997, 0.8321, 0.5407], ["Ga", 0.4984, 0.3331, 0.5406], ["Ga", 0.6669, 0.6663, 0.5407], ["Ga", 0.8332, 0.0004, 0.5402], ["Ga", 0.667, 0.1665, 0.5401], ["Ga", 0.8331, 0.5003, 0.5393], ["Ga", 0.9994, 0.8327, 0.5393], ["Ga", 0.0011, 0.3324, 0.5401], ["N", 0.0, 0.5, 0.5263], ["N", 0.1667, 0.8333, 0.5263], ["N", 0.0, 0.0, 0.5263], ["N", 0.1667, 0.3333, 0.5263], ["N", 0.3333, 0.6667, 0.5263], ["N", 0.3333, 0.1667, 0.5263], ["N", 0.5, 0.5, 0.5263], ["N", 0.6667, 0.8333, 0.5263], ["N", 0.5, 0.0, 0.5263], ["N", 0.6667, 0.3333, 0.5263], ["N", 0.8333, 0.6667, 0.5263], ["N", 0.8333, 0.1667, 0.5263], ["Ga", 0.0, 0.5, 0.4848], ["Ga", 0.1667, 0.8333, 0.4848], ["Ga", 0.0, 0.0, 0.4848], ["Ga", 0.1667, 0.3333, 0.4848], ["Ga", 0.3333, 0.6667, 0.4848], ["Ga", 0.3333, 0.1667, 0.4848], ["Ga", 0.5, 0.5, 0.4848], ["Ga", 0.6667, 0.8333, 0.4848], ["Ga", 0.5, 0.0, 0.4848], ["Ga", 0.6667, 0.3333, 0.4848], ["Ga", 0.8333, 0.6667, 0.4848], ["Ga", 0.8333, 0.1667, 0.4848], ["N", 0.1667, 0.6667, 0.4712], ["N", 0.3333, 1.0, 0.4712], ["N", 0.1667, 0.1667, 0.4712], ["N", 0.3333, 0.5, 0.4712], ["N", 0.5, 0.8333, 0.4712], ["N", 0.5, 0.3333, 0.4712], ["N", 0.6667, 0.6667, 0.4712], ["N", 0.8333, 1.0, 0.4712], ["N", 0.6667, 0.1667, 0.4712], ["N", 0.8333, 0.5, 0.4712], ["N", 0.0, 0.8333, 0.4712], ["N", 1.0, 0.3333, 0.4712], ["Ga", 0.1667, 0.6667, 0.4297], ["Ga", 0.3333, 1.0, 0.4297], ["Ga", 0.1667, 0.1667, 0.4297], ["Ga", 0.3333, 0.5, 0.4297], ["Ga", 0.5, 0.8333, 0.4297], ["Ga", 0.5, 0.3333, 0.4297], ["Ga", 0.6667, 0.6667, 0.4297], ["Ga", 0.8333, 1.0, 0.4297], ["Ga", 0.6667, 0.1667, 0.4297], ["Ga", 0.8333, 0.5, 0.4297], ["Ga", 0.0, 0.8333, 0.4297], ["Ga", 1.0, 0.3333, 0.4297], ["N", 0.0, 0.5, 0.4162], ["N", 0.1667, 0.8333, 0.4162], ["N", 0.0, 0.0, 0.4162], ["N", 0.1667, 0.3333, 0.4162], ["N", 0.3333, 0.6667, 0.4162], ["N", 0.3333, 0.1667, 0.4162], ["N", 0.5, 0.5, 0.4162], ["N", 0.6667, 0.8333, 0.4162], ["N", 0.5, 0.0, 0.4162], ["N", 0.6667, 0.3333, 0.4162], ["N", 0.8333, 0.6667, 0.4162], ["N", 0.8333, 0.1667, 0.4162], ["Ga", 0.0, 0.5, 0.3747], ["Ga", 0.1667, 0.8333, 0.3747], ["Ga", 0.0, 0.0, 0.3747], ["Ga", 0.1667, 0.3333, 0.3747], ["Ga", 0.3333, 0.6667, 0.3747], ["Ga", 0.3333, 0.1667, 0.3747], ["Ga", 0.5, 0.5, 0.3747], ["Ga", 0.6667, 0.8333, 0.3747], ["Ga", 0.5, 0.0, 0.3747], ["Ga", 0.6667, 0.3333, 0.3747], ["Ga", 0.8333, 0.6667, 0.3747], ["Ga", 0.8333, 0.1667, 0.3747], ["N", 0.1667, 0.6667, 0.3611], ["N", 0.3333, 1.0, 0.3611], ["N", 0.1667, 0.1667, 0.3611], ["N", 0.3333, 0.5, 0.3611], ["N", 0.5, 0.8333, 0.3611], ["N", 0.5, 0.3333, 0.3611], ["N", 0.6667, 0.6667, 0.3611], ["N", 0.8333, 1.0, 0.3611], ["N", 0.6667, 0.1667, 0.3611], ["N", 0.8333, 0.5, 0.3611], ["N", 0.0, 0.8333, 0.3611], ["N", 1.0, 0.3333, 0.3611], ["H", 0.3333, 1.0, 0.3395], ["H", 0.1667, 0.1667, 0.3395], ["H", 0.3333, 0.5, 0.3395], ["H", 0.5, 0.8333, 0.3395], ["H", 0.6667, 0.6667, 0.3395], ["H", 0.6667, 0.1667, 0.3395], ["H", 0.8333, 0.5, 0.3395], ["H", 0.0, 0.8333, 0.3395], ["H", 1.0, 0.3333, 0.3395], ["Ga", 0.9974, 0.499, 0.0017], ["Ga", 0.1651, 0.8309, 0.0011], ["Ga", 0.0031, 0.0043, 0.0007], ["Ga", 0.1711, 0.3422, 0.0017], ["Ga", 0.3378, 0.673, 0.0006], ["Ga", 0.3277, 0.1654, 0.9968], ["Ga", 0.5018, 0.5019, 0.0023], ["Ga", 0.6658, 0.837, 0.998], ["Ga", 0.4998, 0.005, 0.9997], ["Ga", 0.6625, 0.3313, 0.9996], ["Ga", 0.8315, 0.6657, 0.9981], ["Ga", 0.836, 0.1664, 0.9997], ["N", 0.1671, 0.6654, 0.0141], ["N", 0.3316, 0.0018, 0.0129], ["N", 0.1689, 0.1721, 0.0135], ["N", 0.3378, 0.5072, 0.015], ["N", 0.5028, 0.8405, 0.0135], ["N", 0.495, 0.3301, 0.0134], ["N", 0.6677, 0.6726, 0.0132], ["N", 0.8333, 0.9993, 0.0131], ["N", 0.6685, 0.1676, 0.0132], ["N", 0.8298, 0.4988, 0.0138], ["N", 0.9979, 0.8333, 0.013], ["N", 0.0004, 0.3332, 0.0142], ["Ga", 0.167, 0.6664, 0.0553], ["Ga", 0.3335, 0.0009, 0.0546], ["Ga", 0.1679, 0.1674, 0.0548], ["Ga", 0.3341, 0.5012, 0.0557], ["Ga", 0.501, 0.8346, 0.0548], ["Ga", 0.499, 0.332, 0.0547], ["Ga", 0.6676, 0.6684, 0.0546], ["Ga", 0.833, 0.9996, 0.0546], ["Ga", 0.6671, 0.1669, 0.0547], ["Ga", 0.8324, 0.4999, 0.0548], ["Ga", 0.999, 0.8327, 0.0546], ["Ga", 0.9998, 0.3329, 0.0553], ["N", 0.0, 0.5, 0.0686], ["N", 0.1667, 0.8333, 0.0686], ["N", 0.0, 0.0, 0.0686], ["N", 0.1667, 0.3333, 0.0686], ["N", 0.3333, 0.6667, 0.0686], ["N", 0.3333, 0.1667, 0.0686], ["N", 0.5, 0.5, 0.0686], ["N", 0.6667, 0.8333, 0.0686], ["N", 0.5, 0.0, 0.0686], ["N", 0.6667, 0.3333, 0.0686], ["N", 0.8333, 0.6667, 0.0686], ["N", 0.8333, 0.1667, 0.0686], ["Ga", 0.0, 0.5, 0.1101], ["Ga", 0.1667, 0.8333, 0.1101], ["Ga", 0.0, 0.0, 0.1101], ["Ga", 0.1667, 0.3333, 0.1101], ["Ga", 0.3333, 0.6667, 0.1101], ["Ga", 0.3333, 0.1667, 0.1101], ["Ga", 0.5, 0.5, 0.1101], ["Ga", 0.6667, 0.8333, 0.1101], ["Ga", 0.5, 0.0, 0.1101], ["Ga", 0.6667, 0.3333, 0.1101], ["Ga", 0.8333, 0.6667, 0.1101], ["Ga", 0.8333, 0.1667, 0.1101], ["N", 0.1667, 0.6667, 0.1237], ["N", 0.3333, 1.0, 0.1237], ["N", 0.1667, 0.1667, 0.1237], ["N", 0.3333, 0.5, 0.1237], ["N", 0.5, 0.8333, 0.1237], ["N", 0.5, 0.3333, 0.1237], ["N", 0.6667, 0.6667, 0.1237], ["N", 0.8333, 1.0, 0.1237], ["N", 0.6667, 0.1667, 0.1237], ["N", 0.8333, 0.5, 0.1237], ["N", 0.0, 0.8333, 0.1237], ["N", 1.0, 0.3333, 0.1237], ["Ga", 0.1667, 0.6667, 0.1652], ["Ga", 0.3333, 1.0, 0.1652], ["Ga", 0.1667, 0.1667, 0.1652], ["Ga", 0.3333, 0.5, 0.1652], ["Ga", 0.5, 0.8333, 0.1652], ["Ga", 0.5, 0.3333, 0.1652], ["Ga", 0.6667, 0.6667, 0.1652], ["Ga", 0.8333, 1.0, 0.1652], ["Ga", 0.6667, 0.1667, 0.1652], ["Ga", 0.8333, 0.5, 0.1652], ["Ga", 0.0, 0.8333, 0.1652], ["Ga", 1.0, 0.3333, 0.1652], ["N", 0.0, 0.5, 0.1788], ["N", 0.1667, 0.8333, 0.1788], ["N", 0.0, 0.0, 0.1788], ["N", 0.1667, 0.3333, 0.1788], ["N", 0.3333, 0.6667, 0.1788], ["N", 0.3333, 0.1667, 0.1788], ["N", 0.5, 0.5, 0.1788], ["N", 0.6667, 0.8333, 0.1788], ["N", 0.5, 0.0, 0.1788], ["N", 0.6667, 0.3333, 0.1788], ["N", 0.8333, 0.6667, 0.1788], ["N", 0.8333, 0.1667, 0.1788], ["Ga", 0.0, 0.5, 0.2203], ["Ga", 0.1667, 0.8333, 0.2203], ["Ga", 0.0, 0.0, 0.2203], ["Ga", 0.1667, 0.3333, 0.2203], ["Ga", 0.3333, 0.6667, 0.2203], ["Ga", 0.3333, 0.1667, 0.2203], ["Ga", 0.5, 0.5, 0.2203], ["Ga", 0.6667, 0.8333, 0.2203], ["Ga", 0.5, 0.0, 0.2203], ["Ga", 0.6667, 0.3333, 0.2203], ["Ga", 0.8333, 0.6667, 0.2203], ["Ga", 0.8333, 0.1667, 0.2203], ["N", 0.1667, 0.6667, 0.2339], ["N", 0.3333, 1.0, 0.2339], ["N", 0.1667, 0.1667, 0.2339], ["N", 0.3333, 0.5, 0.2339], ["N", 0.5, 0.8333, 0.2339], ["N", 0.5, 0.3333, 0.2339], ["N", 0.6667, 0.6667, 0.2339], ["N", 0.8333, 1.0, 0.2339], ["N", 0.6667, 0.1667, 0.2339], ["N", 0.8333, 0.5, 0.2339], ["N", 0.0, 0.8333, 0.2339], ["N", 1.0, 0.3333, 0.2339], ["H", 0.3333, 1.0, 0.2555], ["H", 0.1667, 0.1667, 0.2555], ["H", 0.3333, 0.5, 0.2555], ["H", 0.5, 0.8333, 0.2555], ["H", 0.6667, 0.6667, 0.2555], ["H", 0.6667, 0.1667, 0.2555], ["H", 0.8333, 0.5, 0.2555], ["H", 0.0, 0.8333, 0.2555], ["H", 1.0, 0.3333, 0.2555], ["In", 0.2162, 0.6439, 0.7678], ["O", 0.2132, 0.388, 0.9632], ["O", 0.2561, 0.3236, 0.8099], ["In", 0.7862, 0.6844, 0.896], ["O", 0.0672, 0.6638, 0.6806], ["N", 0.8606, 0.6582, 0.6351], ["O", 0.4786, 0.9178, 0.8123], ["Al", 0.512, 0.8299, 0.6481], ["O", 0.4178, 0.9817, 0.8624], ["In", 0.2192, 0.4711, 0.834], ["O", 0.2596, 0.9509, 0.9024], ["In", 0.1652, 0.64, 0.9425], ["Al", 0.6487, 0.4877, 0.9477], ["O", 0.6151, 0.7527, 0.8075], ["O", 0.0418, 0.4147, 0.6815], ["N", 0.503, 0.9869, 0.6359], ["Al", 0.4717, 0.7627, 0.8248], ["O", 0.8665, 0.3725, 0.9005], ["O", 0.0543, 0.6867, 0.765], ["In", 0.122, 0.9274, 0.9356], ["N", 0.7804, 0.6083, 0.7806], ["Al", 0.2332, 0.34, 0.7735], ["Al", 0.0173, 0.3537, 0.6466], ["O", 0.486, 0.3617, 0.7012], ["O", 0.6809, 0.8626, 0.6362], ["O", 0.526, 0.9555, 0.7536], ["Al", 0.4, 0.3373, 0.833], ["N", 0.5458, 0.5134, 0.6382], ["Al", 0.9431, 0.4905, 0.6922], ["In", 0.4587, 0.9505, 0.7119], ["O", 0.1649, 0.6622, 0.9004], ["O", 0.3762, 0.6811, 0.8579], ["In", 0.8546, 0.004, 0.9359], ["N", 0.6388, 0.3184, 0.9591], ["O", 0.4612, 0.8443, 0.9073], ["O", 0.8135, 0.0901, 0.7967], ["Al", 0.371, 0.532, 0.9482], ["In", 0.8847, 0.2176, 0.8759], ["Al", 0.4974, 0.8587, 0.9446], ["In", 0.5406, 0.3012, 0.7721], ["Al", 0.2935, 0.8238, 0.8825], ["O", 0.1473, 0.7991, 0.9625], ["O", 0.2803, 0.9638, 0.6961], ["N", 0.7096, 0.2068, 0.8514], ["In", 0.8264, 0.281, 0.814], ["Al", 0.7677, 0.7453, 0.7182], ["O", 0.6112, 0.7161, 0.8879], ["Al", 0.4593, 0.0082, 0.7843], ["Al", 0.1113, 0.1271, 0.6547], ["O", 0.8288, 0.9001, 0.7417], ["Al", 0.7042, 0.5064, 0.648], ["N", 0.3605, 0.6863, 0.96], ["N", 0.3138, 0.141, 0.9554], ["O", 0.4693, 0.2601, 0.8557], ["N", 0.1488, 0.305, 0.6381], ["In", 0.8099, 0.9383, 0.8234], ["Al", 0.6123, 0.8783, 0.8872], ["In", 0.3585, 0.3808, 0.6567], ["Al", 0.3632, 0.1616, 0.7027], ["O", 0.5074, 0.1868, 0.906], ["O", 0.9352, 0.0888, 0.8519], ["O", 0.1388, 0.4237, 0.7626], ["O", 0.6879, 0.3975, 0.7409], ["In", 0.323, 0.992, 0.6505], ["N", 0.2901, 0.1544, 0.6385], ["In", 0.106, 0.7811, 0.7194], ["N", 0.819, 0.5649, 0.8631], ["Al", 0.9652, 0.3529, 0.7502], ["O", 0.2104, 0.1713, 0.6916], ["O", 0.5036, 0.5023, 0.962], ["O", 0.3487, 0.4988, 0.9125], ["In", 0.0127, 0.5623, 0.8686], ["O", 0.9841, 0.9792, 0.6328], ["Al", 0.452, 0.4847, 0.7198], ["O", 0.7982, 0.6348, 0.9605], ["O", 0.8501, 0.1698, 0.9605], ["In", 0.7385, 0.0178, 0.7573], ["In", 0.0401, 0.0305, 0.8786], ["Al", 0.862, 0.5347, 0.7549], ["O", 0.1688, 0.8144, 0.6309], ["O", 0.2668, 0.7267, 0.7254], ["O", 0.3543, 0.6759, 0.6376], ["O", 0.8827, 0.397, 0.7774], ["O", 0.3417, 0.4916, 0.6945], ["O", 0.8814, 0.6789, 0.7275], ["In", 0.9437, 0.8193, 0.7711], ["In", 0.1736, 0.9226, 0.8263], ["O", 0.3978, 0.4305, 0.7558], ["In", 0.6588, 0.1764, 0.6545], ["O", 0.1484, 0.1724, 0.7592], ["O", 0.0486, 0.182, 0.9082], ["O", 0.3849, 0.4556, 0.8552], ["O", 0.1636, 0.7657, 0.8521], ["Al", 0.8369, 0.8958, 0.6569], ["N", 0.2883, 0.9985, 0.7886], ["N", 0.9362, 0.8799, 0.9107], ["O", 0.9501, 0.0556, 0.678], ["O", 0.9939, 0.4866, 0.9625], ["O", 0.0229, 0.0296, 0.9616], ["O", 0.5294, 0.4163, 0.8057], ["O", 0.7486, 0.0302, 0.9022], ["O", 0.5993, 0.1758, 0.7919], ["O", 0.4929, 0.0086, 0.9587], ["O", 0.8493, 0.2116, 0.6359], ["Al", 0.432, 0.5838, 0.8815], ["O", 0.7723, 0.7728, 0.6831], ["O", 0.9002, 0.1862, 0.7357], ["O", 0.9506, 0.4751, 0.7283], ["N", 0.9535, 0.8599, 0.8162], ["O", 0.2202, 0.0797, 0.8576], ["O", 0.6691, 0.342, 0.6322], ["O", 0.3298, 0.6331, 0.8014], ["O", 0.7713, 0.4507, 0.6817], ["Al", 0.6373, 0.3439, 0.7062], ["In", 0.0235, 0.0943, 0.7196], ["In", 0.8215, 0.324, 0.9423], ["Al", 0.3745, 0.1029, 0.8784], ["Al", 0.5664, 0.0351, 0.8418], ["In", 0.6657, 0.3482, 0.878], ["O", 0.6234, 0.9096, 0.8501], ["N", 0.0129, 0.3992, 0.8445], ["Al", 0.2312, 0.0692, 0.7605], ["In", 0.1999, 0.2317, 0.9379], ["O", 0.0216, 0.5087, 0.6317], ["In", 0.2672, 0.622, 0.684], ["In", 0.8213, 0.6318, 0.8232], ["O", 0.4726, 0.8125, 0.6847], ["O", 0.0936, 0.9434, 0.7391], ["O", 0.6529, 0.4876, 0.911], ["O", 0.5993, 0.6378, 0.7321], ["Al", 0.4828, 0.1573, 0.9425], ["N", 0.553, 0.1607, 0.6941], ["Al", 0.0217, 0.6665, 0.6438], ["O", 0.6553, 0.8664, 0.9583], ["O", 0.387, 0.1595, 0.7408], ["In", 0.5813, 0.5971, 0.7784]]}, "structure_after_r2scan": {"lattice_angstrom": [[9.567, 5.524, 0.0], [-9.567, 5.524, 0.0], [0.0, 0.0, 47.16]], "sites_fractional": [["Ga", 0.9997, 0.4989, 0.5917], ["Ga", 0.1685, 0.8332, 0.5917], ["Ga", 0.9999, 0.9961, 0.594], ["Ga", 0.1679, 0.3276, 0.5969], ["Ga", 0.3312, 0.6611, 0.597], ["Ga", 0.3294, 0.1696, 0.5978], ["Ga", 0.51, 0.5039, 0.5985], ["Ga", 0.6708, 0.835, 0.5953], ["Ga", 0.5005, 0.9979, 0.5948], ["Ga", 0.6649, 0.3329, 0.5927], ["Ga", 0.8386, 0.6675, 0.5958], ["Ga", 0.8349, 0.1699, 0.5953], ["N", 0.1705, 0.6655, 0.5805], ["N", 0.336, 0.004, 0.5819], ["N", 0.1645, 0.1638, 0.5811], ["N", 0.336, 0.4973, 0.5836], ["N", 0.4997, 0.8289, 0.5823], ["N", 0.4965, 0.3319, 0.5816], ["N", 0.6722, 0.6705, 0.582], ["N", 0.8342, 0.0029, 0.5819], ["N", 0.6673, 0.1648, 0.5814], ["N", 0.8332, 0.4979, 0.5798], ["N", 0.0016, 0.8328, 0.5801], ["N", 0.0031, 0.3321, 0.5814], ["Ga", 0.1682, 0.6665, 0.5394], ["Ga", 0.3344, 0.0023, 0.5402], ["Ga", 0.167, 0.1667, 0.5401], ["Ga", 0.3342, 0.4995, 0.5414], ["Ga", 0.4997, 0.8321, 0.5405], ["Ga", 0.4983, 0.3332, 0.5405], ["Ga", 0.667, 0.6665, 0.5406], ["Ga", 0.8333, 0.0004, 0.5401], ["Ga", 0.667, 0.1665, 0.5399], ["Ga", 0.8331, 0.5003, 0.5392], ["Ga", 0.9993, 0.8328, 0.5394], ["Ga", 0.001, 0.3326, 0.5399], ["N", 0.0, 0.5, 0.5263], ["N", 0.1667, 0.8333, 0.5263], ["N", 0.0, 0.0, 0.5263], ["N", 0.1667, 0.3333, 0.5263], ["N", 0.3333, 0.6667, 0.5263], ["N", 0.3333, 0.1667, 0.5263], ["N", 0.5, 0.5, 0.5263], ["N", 0.6667, 0.8333, 0.5263], ["N", 0.5, 0.0, 0.5263], ["N", 0.6667, 0.3333, 0.5263], ["N", 0.8333, 0.6667, 0.5263], ["N", 0.8333, 0.1667, 0.5263], ["Ga", 0.0, 0.5, 0.4848], ["Ga", 0.1667, 0.8333, 0.4848], ["Ga", 0.0, 0.0, 0.4848], ["Ga", 0.1667, 0.3333, 0.4848], ["Ga", 0.3333, 0.6667, 0.4848], ["Ga", 0.3333, 0.1667, 0.4848], ["Ga", 0.5, 0.5, 0.4848], ["Ga", 0.6667, 0.8333, 0.4848], ["Ga", 0.5, 0.0, 0.4848], ["Ga", 0.6667, 0.3333, 0.4848], ["Ga", 0.8333, 0.6667, 0.4848], ["Ga", 0.8333, 0.1667, 0.4848], ["N", 0.1667, 0.6667, 0.4712], ["N", 0.3333, 1.0, 0.4712], ["N", 0.1667, 0.1667, 0.4712], ["N", 0.3333, 0.5, 0.4712], ["N", 0.5, 0.8333, 0.4712], ["N", 0.5, 0.3333, 0.4712], ["N", 0.6667, 0.6667, 0.4712], ["N", 0.8333, 1.0, 0.4712], ["N", 0.6667, 0.1667, 0.4712], ["N", 0.8333, 0.5, 0.4712], ["N", 0.0, 0.8333, 0.4712], ["N", 1.0, 0.3333, 0.4712], ["Ga", 0.1667, 0.6667, 0.4297], ["Ga", 0.3333, 1.0, 0.4297], ["Ga", 0.1667, 0.1667, 0.4297], ["Ga", 0.3333, 0.5, 0.4297], ["Ga", 0.5, 0.8333, 0.4297], ["Ga", 0.5, 0.3333, 0.4297], ["Ga", 0.6667, 0.6667, 0.4297], ["Ga", 0.8333, 1.0, 0.4297], ["Ga", 0.6667, 0.1667, 0.4297], ["Ga", 0.8333, 0.5, 0.4297], ["Ga", 0.0, 0.8333, 0.4297], ["Ga", 1.0, 0.3333, 0.4297], ["N", 0.0, 0.5, 0.4162], ["N", 0.1667, 0.8333, 0.4162], ["N", 0.0, 0.0, 0.4162], ["N", 0.1667, 0.3333, 0.4162], ["N", 0.3333, 0.6667, 0.4162], ["N", 0.3333, 0.1667, 0.4162], ["N", 0.5, 0.5, 0.4162], ["N", 0.6667, 0.8333, 0.4162], ["N", 0.5, 0.0, 0.4162], ["N", 0.6667, 0.3333, 0.4162], ["N", 0.8333, 0.6667, 0.4162], ["N", 0.8333, 0.1667, 0.4162], ["Ga", 0.0, 0.5, 0.3747], ["Ga", 0.1667, 0.8333, 0.3747], ["Ga", 0.0, 0.0, 0.3747], ["Ga", 0.1667, 0.3333, 0.3747], ["Ga", 0.3333, 0.6667, 0.3747], ["Ga", 0.3333, 0.1667, 0.3747], ["Ga", 0.5, 0.5, 0.3747], ["Ga", 0.6667, 0.8333, 0.3747], ["Ga", 0.5, 0.0, 0.3747], ["Ga", 0.6667, 0.3333, 0.3747], ["Ga", 0.8333, 0.6667, 0.3747], ["Ga", 0.8333, 0.1667, 0.3747], ["N", 0.1667, 0.6667, 0.3611], ["N", 0.3333, 1.0, 0.3611], ["N", 0.1667, 0.1667, 0.3611], ["N", 0.3333, 0.5, 0.3611], ["N", 0.5, 0.8333, 0.3611], ["N", 0.5, 0.3333, 0.3611], ["N", 0.6667, 0.6667, 0.3611], ["N", 0.8333, 1.0, 0.3611], ["N", 0.6667, 0.1667, 0.3611], ["N", 0.8333, 0.5, 0.3611], ["N", 0.0, 0.8333, 0.3611], ["N", 1.0, 0.3333, 0.3611], ["H", 0.3333, 1.0, 0.3395], ["H", 0.1667, 0.1667, 0.3395], ["H", 0.3333, 0.5, 0.3395], ["H", 0.5, 0.8333, 0.3395], ["H", 0.6667, 0.6667, 0.3395], ["H", 0.6667, 0.1667, 0.3395], ["H", 0.8333, 0.5, 0.3395], ["H", 0.0, 0.8333, 0.3395], ["H", 1.0, 0.3333, 0.3395], ["Ga", 0.9958, 0.4977, 0.0015], ["Ga", 0.1639, 0.8297, 0.0008], ["Ga", 0.0015, 0.0033, 0.0007], ["Ga", 0.1697, 0.341, 0.0018], ["Ga", 0.3364, 0.6717, 0.0007], ["Ga", 0.3263, 0.1642, 0.9968], ["Ga", 0.5004, 0.5009, 0.0023], ["Ga", 0.6642, 0.8361, 0.998], ["Ga", 0.4986, 0.004, 0.9997], ["Ga", 0.661, 0.3299, 0.9996], ["Ga", 0.8298, 0.6642, 0.9981], ["Ga", 0.8346, 0.1654, 0.9995], ["N", 0.1656, 0.6642, 0.014], ["N", 0.3305, 0.0005, 0.0129], ["N", 0.1676, 0.1711, 0.0135], ["N", 0.3368, 0.5061, 0.015], ["N", 0.5016, 0.8396, 0.0135], ["N", 0.494, 0.3295, 0.0134], ["N", 0.6666, 0.6717, 0.0131], ["N", 0.8319, 0.9984, 0.013], ["N", 0.6673, 0.1665, 0.0132], ["N", 0.8288, 0.4979, 0.0137], ["N", 0.9969, 0.8323, 0.0128], ["N", 0.9992, 0.3323, 0.0141], ["Ga", 0.1667, 0.6663, 0.0553], ["Ga", 0.3333, 0.0008, 0.0546], ["Ga", 0.1678, 0.1674, 0.0549], ["Ga", 0.334, 0.5011, 0.0558], ["Ga", 0.5009, 0.8346, 0.0549], ["Ga", 0.4988, 0.3319, 0.0548], ["Ga", 0.6675, 0.6684, 0.0546], ["Ga", 0.8327, 0.9995, 0.0546], ["Ga", 0.6669, 0.1668, 0.0547], ["Ga", 0.8322, 0.4998, 0.0548], ["Ga", 0.9989, 0.8326, 0.0546], ["Ga", 0.9996, 0.3329, 0.0553], ["N", 0.0, 0.5, 0.0686], ["N", 0.1667, 0.8333, 0.0686], ["N", 0.0, 0.0, 0.0686], ["N", 0.1667, 0.3333, 0.0686], ["N", 0.3333, 0.6667, 0.0686], ["N", 0.3333, 0.1667, 0.0686], ["N", 0.5, 0.5, 0.0686], ["N", 0.6667, 0.8333, 0.0686], ["N", 0.5, 0.0, 0.0686], ["N", 0.6667, 0.3333, 0.0686], ["N", 0.8333, 0.6667, 0.0686], ["N", 0.8333, 0.1667, 0.0686], ["Ga", 0.0, 0.5, 0.1101], ["Ga", 0.1667, 0.8333, 0.1101], ["Ga", 0.0, 0.0, 0.1101], ["Ga", 0.1667, 0.3333, 0.1101], ["Ga", 0.3333, 0.6667, 0.1101], ["Ga", 0.3333, 0.1667, 0.1101], ["Ga", 0.5, 0.5, 0.1101], ["Ga", 0.6667, 0.8333, 0.1101], ["Ga", 0.5, 0.0, 0.1101], ["Ga", 0.6667, 0.3333, 0.1101], ["Ga", 0.8333, 0.6667, 0.1101], ["Ga", 0.8333, 0.1667, 0.1101], ["N", 0.1667, 0.6667, 0.1237], ["N", 0.3333, 1.0, 0.1237], ["N", 0.1667, 0.1667, 0.1237], ["N", 0.3333, 0.5, 0.1237], ["N", 0.5, 0.8333, 0.1237], ["N", 0.5, 0.3333, 0.1237], ["N", 0.6667, 0.6667, 0.1237], ["N", 0.8333, 1.0, 0.1237], ["N", 0.6667, 0.1667, 0.1237], ["N", 0.8333, 0.5, 0.1237], ["N", 0.0, 0.8333, 0.1237], ["N", 1.0, 0.3333, 0.1237], ["Ga", 0.1667, 0.6667, 0.1652], ["Ga", 0.3333, 1.0, 0.1652], ["Ga", 0.1667, 0.1667, 0.1652], ["Ga", 0.3333, 0.5, 0.1652], ["Ga", 0.5, 0.8333, 0.1652], ["Ga", 0.5, 0.3333, 0.1652], ["Ga", 0.6667, 0.6667, 0.1652], ["Ga", 0.8333, 1.0, 0.1652], ["Ga", 0.6667, 0.1667, 0.1652], ["Ga", 0.8333, 0.5, 0.1652], ["Ga", 0.0, 0.8333, 0.1652], ["Ga", 1.0, 0.3333, 0.1652], ["N", 0.0, 0.5, 0.1788], ["N", 0.1667, 0.8333, 0.1788], ["N", 0.0, 0.0, 0.1788], ["N", 0.1667, 0.3333, 0.1788], ["N", 0.3333, 0.6667, 0.1788], ["N", 0.3333, 0.1667, 0.1788], ["N", 0.5, 0.5, 0.1788], ["N", 0.6667, 0.8333, 0.1788], ["N", 0.5, 0.0, 0.1788], ["N", 0.6667, 0.3333, 0.1788], ["N", 0.8333, 0.6667, 0.1788], ["N", 0.8333, 0.1667, 0.1788], ["Ga", 0.0, 0.5, 0.2203], ["Ga", 0.1667, 0.8333, 0.2203], ["Ga", 0.0, 0.0, 0.2203], ["Ga", 0.1667, 0.3333, 0.2203], ["Ga", 0.3333, 0.6667, 0.2203], ["Ga", 0.3333, 0.1667, 0.2203], ["Ga", 0.5, 0.5, 0.2203], ["Ga", 0.6667, 0.8333, 0.2203], ["Ga", 0.5, 0.0, 0.2203], ["Ga", 0.6667, 0.3333, 0.2203], ["Ga", 0.8333, 0.6667, 0.2203], ["Ga", 0.8333, 0.1667, 0.2203], ["N", 0.1667, 0.6667, 0.2339], ["N", 0.3333, 1.0, 0.2339], ["N", 0.1667, 0.1667, 0.2339], ["N", 0.3333, 0.5, 0.2339], ["N", 0.5, 0.8333, 0.2339], ["N", 0.5, 0.3333, 0.2339], ["N", 0.6667, 0.6667, 0.2339], ["N", 0.8333, 1.0, 0.2339], ["N", 0.6667, 0.1667, 0.2339], ["N", 0.8333, 0.5, 0.2339], ["N", 0.0, 0.8333, 0.2339], ["N", 1.0, 0.3333, 0.2339], ["H", 0.3333, 1.0, 0.2555], ["H", 0.1667, 0.1667, 0.2555], ["H", 0.3333, 0.5, 0.2555], ["H", 0.5, 0.8333, 0.2555], ["H", 0.6667, 0.6667, 0.2555], ["H", 0.6667, 0.1667, 0.2555], ["H", 0.8333, 0.5, 0.2555], ["H", 0.0, 0.8333, 0.2555], ["H", 1.0, 0.3333, 0.2555], ["In", 0.2092, 0.6423, 0.7676], ["O", 0.2109, 0.3844, 0.9633], ["O", 0.2491, 0.3214, 0.8096], ["In", 0.7793, 0.6799, 0.8961], ["O", 0.0628, 0.6611, 0.6806], ["N", 0.8579, 0.653, 0.6347], ["O", 0.4721, 0.9159, 0.8123], ["Al", 0.5079, 0.8301, 0.648], ["O", 0.4096, 0.9777, 0.8626], ["In", 0.2137, 0.4689, 0.8339], ["O", 0.2502, 0.95, 0.9022], ["In", 0.1633, 0.6363, 0.9423], ["Al", 0.6449, 0.4846, 0.9477], ["O", 0.6089, 0.7486, 0.8079], ["O", 0.0358, 0.4115, 0.6816], ["N", 0.4998, 0.9869, 0.6356], ["Al", 0.4659, 0.7601, 0.8247], ["O", 0.8611, 0.3687, 0.9002], ["O", 0.0474, 0.6852, 0.7651], ["In", 0.1147, 0.9231, 0.9361], ["N", 0.7718, 0.6051, 0.7802], ["Al", 0.2262, 0.3388, 0.7733], ["Al", 0.0138, 0.3518, 0.6467], ["O", 0.4791, 0.3589, 0.7008], ["O", 0.6779, 0.8646, 0.6361], ["O", 0.5183, 0.9521, 0.7535], ["Al", 0.3925, 0.3327, 0.8328], ["N", 0.5447, 0.5132, 0.6379], ["Al", 0.9376, 0.4878, 0.6921], ["In", 0.4515, 0.9493, 0.712], ["O", 0.1566, 0.6611, 0.9003], ["O", 0.3695, 0.6744, 0.8573], ["In", 0.8507, 0.0015, 0.9357], ["N", 0.6349, 0.3152, 0.9591], ["O", 0.4552, 0.8409, 0.9075], ["O", 0.8068, 0.0866, 0.7968], ["Al", 0.3674, 0.5285, 0.9481], ["In", 0.8773, 0.2136, 0.8753], ["Al", 0.494, 0.8562, 0.9447], ["In", 0.5365, 0.3002, 0.7719], ["Al", 0.2827, 0.8225, 0.8826], ["O", 0.1452, 0.7961, 0.9623], ["O", 0.2742, 0.9624, 0.6956], ["N", 0.7025, 0.2028, 0.851], ["In", 0.8187, 0.2775, 0.8136], ["Al", 0.762, 0.7448, 0.7181], ["O", 0.6045, 0.7117, 0.8876], ["Al", 0.4539, 0.0069, 0.7843], ["Al", 0.1087, 0.1289, 0.6549], ["O", 0.8226, 0.8994, 0.7417], ["Al", 0.7009, 0.5024, 0.6475], ["N", 0.3581, 0.6836, 0.9601], ["N", 0.31, 0.1373, 0.9556], ["O", 0.464, 0.2562, 0.8553], ["N", 0.147, 0.3057, 0.6378], ["In", 0.8045, 0.935, 0.8233], ["Al", 0.6058, 0.874, 0.8873], ["In", 0.3566, 0.3836, 0.6562], ["Al", 0.3555, 0.1591, 0.7025], ["O", 0.5006, 0.183, 0.9059], ["O", 0.9273, 0.0821, 0.8524], ["O", 0.1325, 0.4227, 0.7621], ["O", 0.6823, 0.3963, 0.7404], ["In", 0.3209, 0.9936, 0.6503], ["N", 0.2886, 0.1567, 0.6385], ["In", 0.0998, 0.7798, 0.7191], ["N", 0.8111, 0.5614, 0.8629], ["Al", 0.9585, 0.3518, 0.75], ["O", 0.2025, 0.167, 0.6915], ["O", 0.5009, 0.5003, 0.962], ["O", 0.3433, 0.4956, 0.9126], ["In", 0.0048, 0.5586, 0.8683], ["O", 0.982, 0.9796, 0.6332], ["Al", 0.4455, 0.4823, 0.7195], ["O", 0.7951, 0.6311, 0.9604], ["O", 0.8449, 0.1665, 0.9603], ["In", 0.7312, 0.0166, 0.7574], ["In", 0.0348, 0.0256, 0.8787], ["Al", 0.8559, 0.5331, 0.7546], ["O", 0.1661, 0.8146, 0.631], ["O", 0.2609, 0.7257, 0.7254], ["O", 0.3526, 0.6749, 0.6372], ["O", 0.8767, 0.396, 0.7772], ["O", 0.336, 0.4909, 0.6942], ["O", 0.8757, 0.6787, 0.7273], ["In", 0.9367, 0.8165, 0.7707], ["In", 0.167, 0.9208, 0.826], ["O", 0.3904, 0.4287, 0.7555], ["In", 0.6568, 0.1743, 0.6545], ["O", 0.1418, 0.1714, 0.7587], ["O", 0.045, 0.1777, 0.9083], ["O", 0.3767, 0.4482, 0.8556], ["O", 0.1555, 0.7635, 0.8521], ["Al", 0.834, 0.9041, 0.6572], ["N", 0.285, 0.0024, 0.7888], ["N", 0.9299, 0.8752, 0.9108], ["O", 0.9447, 0.0635, 0.6777], ["O", 0.9907, 0.4841, 0.9623], ["O", 0.0193, 0.0276, 0.9616], ["O", 0.5218, 0.4123, 0.8055], ["O", 0.7427, 0.0261, 0.9021], ["O", 0.5971, 0.174, 0.7905], ["O", 0.4895, 0.006, 0.9588], ["O", 0.8467, 0.2114, 0.6354], ["Al", 0.4252, 0.5788, 0.8812], ["O", 0.7741, 0.7812, 0.6833], ["O", 0.8918, 0.1847, 0.7356], ["O", 0.9455, 0.475, 0.7282], ["N", 0.9467, 0.8557, 0.8159], ["O", 0.2146, 0.0791, 0.8573], ["O", 0.6658, 0.3384, 0.6319], ["O", 0.3247, 0.6311, 0.8009], ["O", 0.766, 0.4483, 0.6816], ["Al", 0.6307, 0.3414, 0.7059], ["In", 0.0158, 0.0925, 0.7195], ["In", 0.8179, 0.3218, 0.9421], ["Al", 0.3683, 0.1012, 0.8783], ["Al", 0.5589, 0.0303, 0.8422], ["In", 0.6596, 0.3442, 0.8777], ["O", 0.6154, 0.9053, 0.8503], ["N", 0.0061, 0.3961, 0.844], ["Al", 0.2259, 0.0694, 0.7603], ["In", 0.1961, 0.2274, 0.938], ["O", 0.0221, 0.5084, 0.6316], ["In", 0.2618, 0.6211, 0.6837], ["In", 0.8124, 0.6284, 0.8229], ["O", 0.4658, 0.8126, 0.6844], ["O", 0.0886, 0.9422, 0.7391], ["O", 0.6463, 0.483, 0.911], ["O", 0.5935, 0.6354, 0.7317], ["Al", 0.4783, 0.1541, 0.9425], ["N", 0.5489, 0.1585, 0.6938], ["Al", 0.0202, 0.6651, 0.6437], ["O", 0.6519, 0.8638, 0.9583], ["O", 0.3809, 0.158, 0.7403], ["In", 0.5726, 0.5939, 0.7783]]}, "definitions": "The barrier for holes is the channel's valence edge less the insulator's, and that for electrons is the insulator's conduction edge less the channel's. By our own rule, the glass's valence edge passes over one filled level for every 20 anions, which in oxides usually puts it 0.2 to 0.7 eV under the highest, and with nitrogen can put it further. Its conduction edge passes over up to as many empty levels that are spread over fewer than ten atoms.", "run_times": ["r²SCAN and HSE06 on the channel's crystal (4 atoms): 11 s on 16 vCPUs (Intel Xeon).", "melt, quench and vibrations of the glass with PET-MAD, 6 runs (123 atoms): 1,478 to 2,687 s each on 4 vCPUs (AMD EPYC, Intel Xeon).", "r²SCAN relaxation of the glass in the DFT code, 6 runs (123 atoms): 149 to 577 s each on 16 vCPUs (Intel Xeon).", "levels of the glass in the DFT code, once with HSE06 and twice with dielectric-dependent PBE0, 6 runs (123 atoms): 332 to 1,679 s each on 16 vCPUs (Intel Xeon).", "melt and quench of the insulator on the channel with PET-MAD, 10 runs (304 atoms): 1,316 to 3,670 s each on 16 vCPUs (AMD EPYC).", "r²SCAN relaxation of the stack in the DFT code, 10 runs (394 atoms): 278 to 1,284 s each on 16 vCPUs (Intel Xeon)."]}